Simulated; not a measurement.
{"formula": "LiSbF6", "space_group": "R-3", "property": "relaxed structure and formation energy", "method": {"name": "r²SCAN", "program": "dft", "known_error": "On oxides and halides in our tests, it missed measured formation enthalpies by 0.07 eV per atom and volumes by 1% on average. Its competing phases and elements may have used any of our builds. Put on one zero, their energies agreed within 0.13 meV per atom in nine of ten, but about one magnetic run in fifty ended in another state."}, "notes": ["A learned potential took the relaxation's first steps, and DFT finished it. No distortion of lower symmetry was looked for, except any that an order of spins or orbitals brings, so the crystal may be unstable against one.", "The values with spin–orbit coupling rest on a further run, with no atom moved. All the others leave it out.", "The hull is built from a list of measured and predicted phases of these elements, in the same method. Most of those were relaxed by a learned potential and then loosely by DFT, which in a few left the potential's cell as it was.", "The formation energy is relative to bcc Li, rhombohedral Sb and F₂ molecules.", "The gap of a halide in r²SCAN is typically 25 to 35% too narrow, by our tests."], "structure": {"cell": {"a": 5.09, "c": 13.609}, "sites": [["Li", "3a", 0, 0, 0], ["Sb", "3b", 0, 0, 0.5], ["F", "18f", 0.0113, 0.3856, 0.2471]], "relaxed_in": "r²SCAN", "before_relaxation": {"source": "a calculated one from the Materials Project", "space_group": "R-3", "cell": {"a": 5.012, "c": 13.523}, "sites": [["Li", "3a", 0, 0, 0], ["Sb", "3b", 0, 0, 0.5], ["F", "18f", 0.0097, 0.3768, 0.2478]]}}, "values": {"formation_energy_eV_per_atom": -2.743, "energy_above_hull_meV_per_atom": 0, "cohesive_energy_eV_per_atom": 3.92, "band_gap_eV": 6.25, "gap_is_direct": true, "least_direct_gap_eV": 6.25, "density_g_per_cm3": 3.96, "volume_Å3_per_atom": 12.72, "magnetic_order": "none", "formation_energy_with_spin_orbit_eV_per_atom": -2.737, "band_gap_with_spin_orbit_eV": 6.25, "least_direct_gap_with_spin_orbit_eV": 6.25, "dimensions_of_bonding": 3, "is_polar": false, "nearest_neighbours_Å": {"Sb–F": 1.89, "Li–F": 2.01}, "neighbours": {"Li": "6 F at 2.01 Å [LiF₆ octahedron]", "Sb": "6 F at 1.89 Å [SbF₆ octahedron]", "F": "1 Sb at 1.89 Å and 1 Li at 2.01 Å"}, "shortest_distances_of_other_pairs_Å": {"Li–Sb": 3.71}, "lowest_mixture_of_other_formulas": [{"formula": "SbF5", "space_group": "I4/m", "share_of_atoms": 0.75, "formation_energy_eV_per_atom": -2.399, "structure_is_by_analogy": true}, {"formula": "LiF", "space_group": "Fm-3m", "share_of_atoms": 0.25, "formation_energy_eV_per_atom": -3.171, "structure_is_from": "the Materials Project"}], "energy_above_that_mixture_meV_per_atom": -151}, "notes_on_the_results": {"notes": ["Through its 6 F, Li shares corners with 6 Sb. Through its 6 F, Sb shares corners with 6 Li.", "Learned potentials relaxed some other structures of this formula and put them higher, and DFT didn't calculate them, so one may still be lower. The nearest are in space groups Fm-3m and P4_2/mcm, and are estimated to lie about 20 and 75 meV per atom higher.", "The relaxed crystal is itself among the listed phases, one from the Materials Project, and the Materials Project or the COD lists a sample in its space group.", "No moments survive from a start with parallel spins.", "The band gap is direct, at Γ. The valence bands are as high at a point near k = (0.13, 0.04, 0.21), to within 0.01 eV. Here k is in the reciprocal axes of the conventional cell."]}, "run_times": {"relaxation_and_ground_state": ["r²SCAN single point, 3 runs (8 atoms): from 4 s (4×4×4 k-mesh) to 7 s (432 k-points) on 4 vCPUs (AMD EPYC), summing to 17 s.", "r²SCAN relaxation (8 atoms, 98 k-points, 6 steps): 9 s on 4 vCPUs (AMD EPYC).", "r²SCAN single point with band energies, 2 runs (8 atoms, 98 k-points): 6 s (bands at 25 k-points) and 7 s (bands at 91 k-points) on 4 vCPUs (AMD EPYC).", "r²SCAN+SOC single point with band energies (8 atoms, 4×4×4 k-mesh, bands at 9 k-points): 8 s on 4 vCPUs (AMD EPYC).", "Together these used 3.1 vCPU-minutes."]}}